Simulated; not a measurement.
{"formula": "Pb2CdO2Cl2", "space_group": "C2/m", "property": "effective masses", "method": {"name": "r²SCAN+rVV10 without spin–orbit coupling or phonons, as the bare bands' conductivity masses, averaged over each edge's carriers at 300 K", "program": "The DFT code and BoltzTraP2 26.3.1", "known_error": "In our tests against HSE06 with spin–orbit coupling, r²SCAN's mean masses were 8% off for the electrons of 12 semiconductors and 13% off for the holes of nine, which were mostly too light."}, "notes": ["The layers lie in the ab plane.", "A carrier's mass is the harmonic mean over directions.", "The distance to the next band is the least at one k-point, among the states within 0.1 eV of the edge.", "Spin–orbit coupling on its heavy atoms can change the masses markedly.", "Coordinates of k are in the reciprocal axes of the conventional cell.", "The remaining notes are on the crystal's structure and ground state.", "The gap in r²SCAN+rVV10 is typically 20 to 30% too narrow, by our tests.", "With spin–orbit coupling a gap in r²SCAN+rVV10 is usually too narrow, so it needn't be nearer the real one than the gap without."], "structure": {"cell": {"a": 12.288, "b": 3.807, "c": 7.677, "beta": 123.52}, "sites": [["Pb", "4i", 0.183, 0, 0.7587], ["Cd", "2a", 0, 0, 0], ["O", "4i", 0.1947, 0, 0.0688], ["Cl", "4i", 0.432, 0, 0.7014]], "relaxed_in": "r²SCAN+rVV10", "starting_structure": "a calculated one from the Materials Project"}, "values": {"electron_mass_mₑ": 0.53, "electron_masses_by_direction_mₑ": {"at 6° from a": 0.38, "along b": 0.46, "at 6° from the normal to the ab plane": 1.2}, "electron_mass_within_layers_mₑ": 0.41, "electron_density_of_states_mass_mₑ": 0.87, "effective_density_of_conduction_states_at_300_K_per_cm3": 2e+19, "conduction_bottom_at": "near k = (1.08, 0, −0.38)", "distance_to_the_next_conduction_band_eV": 0.52, "hole_mass_mₑ": 1.6, "hole_masses_by_direction_mₑ": {"along b": 1.2, "at 15° from c": 1.6, "at 15° from the normal to the bc plane": 2.3}, "hole_mass_within_layers_mₑ": 1.5, "hole_density_of_states_mass_mₑ": 1.5, "effective_density_of_valence_states_at_300_K_per_cm3": 4.8e+19, "valence_top_at": "zone-boundary point k = (1, 0, 0)", "distance_to_the_next_valence_band_eV": 0.68}, "ground_state": {"method": "r²SCAN+rVV10", "program": "dft", "energy_above_hull_meV_per_atom": 0, "magnetic_order": "none"}, "run_times": {"this_property": ["r²SCAN+rVV10 single point with band energies, 2 runs (7 atoms, 60 k-points): 4 s (bands at 1 k-point) and 12 s (bands at 112 k-points) on 4 vCPUs (AMD EPYC).", "r²SCAN+rVV10 single point with band energies, 4 runs (7 atoms, 60 k-points): from 6 s (bands at 281 k-points) to 7 s (bands at 247 k-points) on 16 vCPUs (AMD EPYC), summing to 25 s.", "BoltzTraP2, band interpolation and Boltzmann transport (7 atoms, 2 bands, 608 irreducible k-points): 6 s on 4 vCPUs (Intel Xeon).", "Together these used 8.1 vCPU-minutes."]}}